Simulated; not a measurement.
{"formula": "Cu2ZnSnSe2S2", "space_group": "Fmm2", "property": "piezoelectric response", "method": {"name": "r²SCAN, from the Berry phases and stresses of strained cells, the Born charges and the vibrations at Γ, at 0 K", "program": "dft", "known_error": "In our tests of r²SCAN on three crystals like wurtzite, d₃₃ was 2 to 20% from the measured one, and a soft crystal's coefficients, or those whose electrons' and atoms' parts largely cancel, can be much further off."}, "notes": ["The coefficients are the independent ones of one domain, in Voigt's notation, with x along a and y in the plane of a and b. e is for a held strain, and d for a free crystal.", "The values leave out spin–orbit coupling.", "The remaining notes are on the crystal's structure and ground state.", "The ground state's two gaps alone don't show whether spin–orbit coupling has inverted the bands.", "r²SCAN puts Cu's and Ag's filled d levels too high, so such a compound's gap is typically 0.6 to 1.1 eV too narrow, and can close."], "caution": "Some of these results are doubtful; see the notes after them.", "structure": {"cell": {"a": 7.794, "b": 7.877, "c": 11.151}, "sites": [["Cu", "8b", 0.25, 0.25, 0], ["Zn", "4a", 0, 0, 0.2283], ["Sn", "4a", 0, 0, 0.7349], ["Se", "8c", 0, 0.2388, 0.3705], ["S", "8d", 0.2447, 0, 0.1036]], "relaxed_in": "r²SCAN", "starting_structure": "a calculated one from the Materials Project"}, "values": {"largest_longitudinal_e_C_per_m2": null, "largest_longitudinal_d_pC_per_N": null, "largest_shear_d_pC_per_N": null, "size_of_hydrostatic_d_pC_per_N": null, "largest_longitudinal_g_mV_m_per_N": null, "largest_thickness_coupling_k2_percent": null, "largest_shear_thickness_coupling_k2_percent": null, "largest_clamped_film_e31f_C_per_m2": null, "largest_harvesting_figure_GPa": null, "e_C_per_m2": null, "d_pC_per_N": null}, "ground_state": {"method": "r²SCAN", "program": "dft", "energy_above_hull_meV_per_atom": 21, "magnetic_order": "none"}, "notes_on_the_results": {"notes": ["The numbers that follow are only as calculated, and are too unsure to count as results. In r²SCAN the least direct gap is only 0.14 eV, which is too small for us to rely on the response to a field.", "Piezoelectric stress coefficients, with x along a and y in the plane of a and b: e₁₅ = −0.04, e₂₄ = 0.14, e₃₁ = 0.04, e₃₂ = 0.15 and e₃₃ = 0.11 C/m². Strain coefficients, for a free crystal, as calculated but too unsure to count: d₁₅ = −1.0, d₂₄ = 3.6, d₃₁ = −0.3, d₃₂ = 1.0 and d₃₃ = 0.7 pC/N.", "Elastic constants, with the atoms free and no field: C₁₁ = 113, C₁₂ = 34.1, C₁₃ = 58.1, C₂₂ = 127, C₂₃ = 57.6, C₃₃ = 95.3, C₄₄ = 38.3, C₅₅ = 39.9 and C₆₆ = 16.6 GPa.", "The longitudinal e is largest in size along (x, y, z) = (0.00, 0.75, 0.67), at +0.19 C/m². Of that, −0.59 comes from the electrons with the atoms held, and +0.78 from the atoms' shifts.", "A plate's most nearly longitudinal thickness vibration has a coupling k² of up to 0.2%, with the plate's normal along (x, y, z) = (0.00, 0.69, 0.72). Along it, the static permittivity with the cell held is 14.0, and the stiffness against stretching is 122 GPa. A shear thickness vibration's k² is up to 0.4%, with the normal along b. Its motion is along (x, y, z) = (0.00, 0.00, 1.00), with an e of 0.14 C/m² in size and a stiffness at zero field of 38.3 GPa. The static permittivity along that normal is 14.5.", "In a film that its substrate holds in the plane, the transverse coefficient e₃₁,f, which is the charge on its faces for a stretch in the plane, is up to 0.09 C/m² in size, with the film's normal along (x, y, z) = (0.00, 0.82, 0.57). With that normal, e₃₁,f is −0.09 C/m² for a stretch along (x, y, z) = (0.00, −0.57, 0.82), against −0.05 for one across that. Of the −0.09, +0.64 comes from the electrons with the atoms held, and −0.73 from the atoms' shifts. The harvesting figure e₃₁,f²/ε is up to 0.1 GPa, with the normal along (x, y, z) = (0.00, 0.82, 0.57), where the film's relative permittivity is 14.2.", "In size, the largest longitudinal d is 1.9 pC/N, along (x, y, z) = (0.00, 0.77, 0.63). The largest voltage coefficient g of a plate with electrodes on its faces, which is d over the free crystal's permittivity, both along its normal, is 15.2 mV m/N, along (x, y, z) = (0.00, 0.76, 0.65). The largest shear coefficient of any cut is 3.6 pC/N in size, with the field along b, and the shear in a plane that contains the field. The hydrostatic coefficient, which is the polarisation that an equal pressure on all sides gives, is 1.4 pC/N in size. For a field along the polar axis, in whichever sense gives the larger result, the least of the three principal strain coefficients is −0.3 pC/N. That is no further from zero than its error of 0.8 pC/N, so its sign isn't settled.", "The electrons' and the atoms' parts largely cancel, so e and the figures that follow from it are rough."]}, "run_times": {"this_property": ["r²SCAN DFPT Γ-point phonons, permittivity and Born charges with their ground state (8 atoms, 245 k-points, 10×10×10 k-mesh for the density and further k-points of its own for the field's response): 92 s on 16 vCPUs (AMD EPYC).", "r²SCAN single point with Berry-phase polarisation (8 atoms, 8×8×8 k-mesh): 2.4 min on 4 vCPUs (AMD EPYC).", "r²SCAN single point with Berry-phase polarisation, 6 runs (8 atoms, 8×8×8 k-mesh): 35 to 50 s each on 16 vCPUs (AMD EPYC), summing to 4.3 min.", "Together these used 1.7 vCPU-hours."]}}